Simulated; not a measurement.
{"property": "how strain changes a hop's barrier", "host": "4H-SiC", "formula": "SiC", "defect": "B on a site of C paired with a vacancy of C", "symbol": "B_C–v_C", "method": "Plane-wave PAW DFT, in a supercell of 160 sites with one k-point away from Γ, Gaussian smearing of 0.01 eV and no symmetry, at 0 K and without vibrations, dispersion or spin–orbit coupling. The starts are the lowest form and the highest saddle of the lowest path for long-range travel that a search with elastic bands had found in r²SCAN, without strain and with an older build. That path keeps the vacancy within 4.4 Å of the guest. r²SCAN relaxed the atoms to 0.005 eV/Å without strain, and to 0.01 at each strain of the series. The saddle, to twice those forces, came from a minimum-mode search that tested its curvature and order once but not its ends, and was mostly followed by relaxations across that mode and our own Newton steps along it. HSE06 and PBEsol each moved the atoms again, without strain. Each method has its own lattice and elastic constants, and its cutoff's middle is 450 eV in r²SCAN, 390 eV in HSE06 and 390 eV in PBEsol. Each relaxed cell was searched for lower electronic states. A strained one starts from the unstrained structure and magnetic order, so another form may come lower under strain. Dipoles come from the stress less the perfect supercell's, averaged over the defect's own symmetry. Charged formation energies have Kumagai and Oba's correction, with r²SCAN's static permittivity and its slope in the strain. Their dipoles take the band edge's own slope, in place of the program's estimated offset. A barrier is a plain difference of energies.", "known_error": "This kind missed its check against measurements. The main methods missed five measured migration volumes, all small, by 93% of their mean size on average. Only one was in a host with a gap, germanium, where r²SCAN has the right sign but over twice the size. No saddle's anisotropy was checked. A migration volume can depend on the supercell's size, mostly in oxides and Ge. In r²SCAN a larger supercell changed 13 of 77 migration volumes by over 10% and 0.5 Å³, with a median of 19% among those. Ten of them were among the 32 in oxides, and two among the five in Ge.", "definitions": "Strain and stress are positive in tension. The conventional cell's a lies along x and its b in the plane of x and y, and tensors are listed as xx, yy, zz, yz, xz and xy. The elastic dipole is minus the formation energy's slope in the strain, with the atoms' chemical potentials fixed. The relaxation volume is that energy's slope in the pressure, where 1 Å³ is 6.24 meV/GPa. It's the crystal's change of volume at a fixed number of sites. An atom's listed neighbours are only its nearest, and may leave out bonds that are over about a tenth longer. So these volumes and the series leave out the new site that a vacancy's atom may take elsewhere, which its formation volume and enthalpy would include. A charged defect's values depend on where its electrons go, and have the Fermi level tied to the valence band's top unless they name the conduction band. Where a strain splits either edge, dipoles and slopes take its mean. The barrier is the saddle's energy over the lowest form's, which needn't lie beside it, and leaves out the defect's formation. The migration dipole is the saddle's less the mean over the lowest form's orientations, and a positive migration volume means that pressure raises the barrier. Under biaxial strain the crystal is a film on the named plane with a free face, and under uniaxial stress a bar along the named direction with free sides, both by linear elasticity. Slopes are for the printed orientation under each equivalent plane or direction. The series takes at each sign the one that lowers the energy most, as if the defect could turn, and does so for the form and the saddle separately, so it gives the easiest copy of this hop, which needn't be enough for long-range travel. The barrier's slopes hold only while a strain splits the lowest form's orientations by less than kT.", "notes": ["Another form lay within 0.15 eV of the lowest, and could fall below it under strain.", "This charge needn't be the stable one at a given Fermi level.", "Without strain, one such path runs only within one plane, or any equivalent one, and the search found none as low that spreads further."], "host_crystal": {"space_group": "P6_3mc", "a_b_c_Å": {"r²SCAN": [3.078, 3.078, 10.077], "HSE06": [3.073, 3.073, 10.056], "PBEsol": [3.078, 3.078, 10.075]}, "volume_per_atom_Å3": {"r²SCAN": 10.33, "HSE06": 10.28, "PBEsol": 10.33}, "bulk_modulus_GPa": {"r²SCAN": 227, "HSE06": 233, "PBEsol": 222}, "elastic_constants_in_r²SCAN_GPa": {"C11": 524, "C12": 108, "C13": 51, "C33": 573, "C44": 172, "C66": 208}, "band_gap_eV": {"r²SCAN": 2.61, "HSE06": 3.15, "PBEsol": 2.12}, "gap_under_pressure_meV_per_GPa": {"r²SCAN": 2.2, "HSE06": 2.4, "PBEsol": 1.1}}, "lowest_form": {"charge": 1, "net_spin_μB": 0, "structure_in_r²SCAN": {"point_group_within_0.1_Å": "1", "in_words": "One B has 4 Si at 1.87 to 1.96 Å, and lies on a site of C, which in the perfect crystal has 4 neighbours at a mean 1.89 Å. A site of C, which in the perfect crystal has 4 neighbours at a mean 1.89 Å, is empty, with 4 Si at 1.94 to 2.05 Å from its middle.", "nearest_atoms_Å": ["B -1.52 0.01 -0.01", "Si -0.13 -1.00 0.71", "Si -1.57 -0.02 -1.92", "Si -1.57 1.80 0.66", "Si 3.11 -0.93 0.66", "Si -3.10 -0.92 0.66", "Si 1.52 1.87 0.67", "Si 1.52 0.00 -2.04"]}, "Bader_charges_and_volumes_in_r²SCAN": "B -2.83 e and 17.4 Å³; the perfect host's C -2.89 e and 16.4 Å³; the perfect host's Si +2.89 e and 4.2 Å³", "elastic_dipole_eV": {"r²SCAN": [5.1, 8.7, 5.0, -0.5, -0.5, 0.7], "HSE06": [4.6, 8.2, 4.8, -0.5, -0.5, 0.9], "PBEsol": [4.3, 7.9, 4.0, -0.4, -0.4, 0.6]}, "relaxation_volume_Å3": {"r²SCAN": 4.4, "HSE06": 4.1, "PBEsol": 3.9}, "relaxation_volume_with_the_Fermi_level_at_the_conduction_band_Å3": {"r²SCAN": 4.8, "HSE06": 4.4, "PBEsol": 4.1}}, "saddle": {"charge": 1, "net_spin_μB": 0, "structure_in_r²SCAN": {"point_group_within_0.1_Å": "1", "in_words": "One B has 4 Si at 1.91 to 1.96 Å, and lies on a site of C, which in the perfect crystal has 4 neighbours at a mean 1.89 Å. One C lies between the sites, with 1 Si at 1.80 Å and 1 Si at 2.11 Å. A site of C, which in the perfect crystal has 4 neighbours at a mean 1.89 Å, is empty, with 2 Si at 1.94 to 1.99 Å and 2 Si at 2.24 to 2.33 Å from its middle. A site of C, which in the perfect crystal has 4 neighbours at a mean 1.89 Å, is empty, with 1 Si at 1.66 Å and 3 Si at 1.90 to 1.98 Å from its middle. The host's other largest moves are Si by 0.47 Å and Si by 0.36 Å.", "nearest_atoms_Å": ["C -0.04 0.35 -0.84", "B -0.48 -1.57 1.93", "Si 0.92 1.50 0.17", "Si -0.39 3.71 0.15", "Si -0.68 -1.55 0.03", "Si 1.04 -2.52 2.60", "Si -0.49 0.21 2.62", "Si 0.87 -0.61 -2.48", "Si -2.07 -2.51 2.59", "Si -0.47 1.75 -2.50", "Si -2.04 0.82 0.05", "Si 2.85 -1.78 0.21"]}, "Bader_charges_and_volumes_in_r²SCAN": "B -2.81 e and 17.5 Å³; C -2.49 e and 16.6 Å³", "elastic_dipole_eV": {"r²SCAN": [12.9, 9.4, 7.4, 6.7, 5.8, 15.9], "HSE06": [12.2, 8.6, 6.9, 6.8, 6.3, 15.9], "PBEsol": [11.0, 8.6, 5.4, 6.2, 5.1, 14.4]}, "relaxation_volume_Å3": {"r²SCAN": 7.0, "HSE06": 6.4, "PBEsol": 6.0}, "relaxation_volume_with_the_Fermi_level_at_the_conduction_band_Å3": {"r²SCAN": 7.3, "HSE06": 6.7, "PBEsol": 6.2}}, "hop": {"largest_moves_between_its_ends": "C by (1.5, -2.6, 0.0) Å", "barrier_eV": {"r²SCAN": 5.37, "HSE06": 5.31, "PBEsol": 4.89}, "migration_dipole_eV": {"r²SCAN": [6.0, 2.5, 2.4, 6.7, 5.8, 15.9], "HSE06": [5.8, 2.2, 2.1, 6.8, 6.3, 15.9], "PBEsol": [4.9, 2.5, 1.5, 6.2, 5.1, 14.4]}, "migration_volume_Å3": {"r²SCAN": 2.6, "HSE06": 2.3, "PBEsol": 2.1}, "slopes_of_the_barrier": {"meV_per_%_of_biaxial_strain": {"(0 0 1)": {"r²SCAN": -80, "HSE06": -76, "PBEsol": -71}}, "meV_per_%_of_strain_under_uniaxial_stress": {"[1 0 0]": {"r²SCAN": -53, "HSE06": -52, "PBEsol": -42}, "[1 1 0]": {"r²SCAN": -187, "HSE06": -186, "PBEsol": -173}, "[0 1 0]": {"r²SCAN": 144, "HSE06": 148, "PBEsol": 132}}}, "classical_rates_with_an_assumed_prefactor_of_1e13_per_s": {"at_400_°C": {"log10_of_hops_per_s": {"r²SCAN": -27.2, "HSE06": -26.8, "PBEsol": -23.6}, "factor_at_1_GPa_of_pressure": {"r²SCAN": 0.76, "HSE06": 0.78, "PBEsol": 0.8}, "range_of_the_methods_in_decades": 3.6}, "at_1000_°C": {"log10_of_hops_per_s": {"r²SCAN": -8.2, "HSE06": -8.0, "PBEsol": -6.4}, "factor_at_1_GPa_of_pressure": {"r²SCAN": 0.86, "HSE06": 0.88, "PBEsol": 0.89}, "range_of_the_methods_in_decades": 1.9}}}, "agreement_of_the_methods": "Each of the defect's volumes and slopes has 3 methods. Of the 9 that aren't close to zero, they agree on every sign, and their range is a median 14% of the largest size.", "series_in_r²SCAN": {"hydrostatic_pressure": {"volume_change_%": [-1.5, 0.0, 1.5], "pressure_GPa": [3.51, 0.0, -3.3], "lowest_form": {"mean_distance_from_B_to_its_4_nearest_Si_Å": [1.904, 1.913, 1.922], "mean_distance_from_an_empty_site_of_C_to_its_neighbours_Å": [1.986, 2.007, 2.028]}, "saddle": {"mean_distance_from_B_to_its_4_nearest_Si_Å": [1.913, 1.923, 1.933], "mean_distance_from_an_empty_site_of_C_to_its_neighbours_less_any_that_has_left_its_site_Å": [1.986, 2.002, 2.017]}, "barrier_eV": [5.42, 5.366, 5.311]}, "biaxial_strain_on_(0 0 1)": {"strain_%": [-2.0, -1.0, 0.0, 1.0, 2.0], "stress_GPa": [-13.58, -6.51, 0.0, 5.98, 11.45], "volume_change_per_unit_strain": 1.82, "lowest_form": {"mean_distance_from_B_to_its_4_nearest_Si_Å": [1.894, 1.903, 1.913, 1.923, 1.933], "mean_distance_from_an_empty_site_of_C_to_its_neighbours_Å": [1.96, 1.983, 2.007, 2.032, 2.057]}, "saddle": {"mean_distance_from_B_to_its_4_nearest_Si_Å": [1.901, 1.912, 1.923, 1.935, 1.946], "mean_distance_from_an_empty_site_of_C_to_its_neighbours_less_any_that_has_left_its_site_Å": [1.967, 1.985, 2.002, 2.019, 2.037]}, "barrier_eV": [5.522, 5.445, 5.366, 5.284, 5.199]}, "uniaxial_stress_along_[1 0 0]_unless_another_is_named": {"strain_%": [-1.0, 0.0, 1.0], "stress_GPa": [-5.12, 0.0, 4.86], "volume_change_per_unit_strain": 0.73, "lowest_form": {"direction": ["[1 0 0]", null, "[1 1 0]"], "mean_distance_from_B_to_its_4_nearest_Si_Å": [1.911, 1.913, 1.918], "mean_distance_from_an_empty_site_of_C_to_its_neighbours_Å": [1.997, 2.007, 2.018]}, "saddle": {"direction": ["[0 1 0]", null, "[1 1 0]"], "mean_distance_from_B_to_its_4_nearest_Si_Å": [1.918, 1.923, 1.927], "mean_distance_from_an_empty_site_of_C_to_its_neighbours_less_any_that_has_left_its_site_Å": [1.996, 2.002, 2.008]}, "barrier_eV": [5.242, 5.366, 5.197]}}, "run_times": ["r²SCAN relaxation and search for lower states of the perfect supercell, in the DFT code (160 atoms): 68 s on 8 vCPUs (AMD EPYC).", "r²SCAN relaxation and search for lower states, in the DFT code (159 atoms): 101 s on 8 vCPUs (AMD EPYC).", "r²SCAN relaxations and searches for lower states under strain of the perfect supercell, in the DFT code, 5 runs (160 atoms): 83 to 167 s each on 8 vCPUs (AMD EPYC).", "r²SCAN relaxations and searches for lower states under strain, in the DFT code (159 atoms): 576 s on 8 vCPUs (AMD EPYC).", "r²SCAN saddle search and search for lower states, in the DFT code (159 atoms): 387 s on 8 vCPUs (AMD EPYC).", "r²SCAN saddle searches and searches for lower states under strain, in the DFT code (159 atoms): 648 s on 8 vCPUs (AMD EPYC).", "HSE06 relaxation and search for lower states of the perfect supercell, in the DFT code (160 atoms): 23 s on one H100.", "HSE06 relaxation and search for lower states, in the DFT code (159 atoms): 20 s on one H200.", "HSE06 saddle search and search for lower states, in the DFT code (159 atoms): 31 s on one H200.", "PBEsol relaxation and search for lower states of the perfect supercell, in the DFT code (160 atoms): 33 s on 8 vCPUs (AMD EPYC).", "PBEsol relaxation and search for lower states, in the DFT code (159 atoms): 45 s on 8 vCPUs (AMD EPYC).", "PBEsol saddle search and search for lower states, in the DFT code (159 atoms): 66 s on 8 vCPUs (AMD EPYC)."]}